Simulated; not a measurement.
{"formula": "Li2UNpN4", "space_group": "I-4m2", "property": "relaxed structure and formation energy", "method": {"name": "r²SCAN", "program": "dft", "known_error": "On compounds of Pa to Cm in our tests, with or without rVV10, it missed over 50 measured formation enthalpies by 0.07 to 0.08 eV per atom and 147 volumes by 2.2% on average."}, "notes": ["A learned potential took the relaxation's first steps, and DFT finished it. No distortion of lower symmetry was looked for, except any that an order of spins or orbitals brings, so the crystal may be unstable against one.", "In our tests the cohesive energies of Th to Cm missed by up to 1 eV per atom.", "A label such as Li1 counts that element's sites, in the structure's order.", "The formation energy is relative to bcc Li, α-U, α-Np and N₂ molecules.", "A partly filled 5f shell has several states in r²SCAN, and a calculation can end in one that is up to 0.1 eV per atom above the lowest, with another gap and another ranking of the magnetic orders. In our tests against measurement, r²SCAN bound U₂N₃ too strongly, by 0.12 to 0.15 eV per atom, though it had UN's formation energy right.", "The moments on neptunium are the spins alone, without the orbital moment, which opposes the spin and is usually as large or larger. The real moments on neptunium, and their order, may be quite different, or they may vanish.", "Uranium and neptunium have no stable isotopes, so this crystal is radioactive.", "r²SCAN can choose the wrong magnetic order, or give one to a crystal that really has none."], "values": {"formation_energy_eV_per_atom": -1.37, "cohesive_energy_eV_per_atom": 5.39, "band_gap_eV": 0.54, "gap_is_direct": false, "least_direct_gap_eV": 0.64, "density_g_per_cm3": 8.49, "volume_Å3_per_atom": 13.32, "magnetic_order": "ferromagnetic", "kind_of_order_is_decided_in_this_method": true, "net_moment_μB_per_formula_unit": 3.0, "dimensions_of_bonding": 3, "is_polar": false, "nearest_neighbours_Å": {"Li–N": 2.2, "U–N": 2.2, "Np–N": 2.26}, "neighbours": {"Li1": "4 N at 2.20 Å [LiN₄, with angles of 92 and 161°]", "Li2": "4 N at 2.26 Å [LiN₄, with angles of 94 and 148°]", "U": "6 N at 2.20 Å, 8 Li (4 at 3.07 and 4 at 3.56 Å) and 4 Np at 3.56 Å [UN₆ octahedron, angles 81 to 99°]", "Np": "6 N (4 at 2.26 and 2 at 2.46 Å), 8 Li (4 at 3.07 and 4 at 3.56 Å) and 4 U at 3.56 Å", "N1": "1 U at 2.20 Å, 2 Li at 2.26 Å and 2 Np at 2.26 Å", "N2": "2 Li at 2.20 Å, 2 U at 2.20 Å and 1 Np at 2.46 Å"}, "shortest_distances_of_other_pairs_Å": {"Li–Li": 3.56}}, "structure": {"cell": {"a": 4.348, "c": 11.269}, "sites": [["Li", "2a", 0, 0, 0], ["Li", "2c", 0, 0.5, 0.25], ["U", "2b", 0, 0, 0.5], ["Np", "2d", 0, 0.5, 0.75], ["N", "4e", 0, 0, 0.3048], ["N", "4f", 0, 0.5, 0.532]], "relaxed_in": "r²SCAN", "before_relaxation": {"source": "a calculated one from the Alexandria database", "space_group": "I-4m2", "cell": {"a": 4.339, "c": 11.147}, "sites": [["Li", "2a", 0, 0, 0], ["Li", "2c", 0, 0.5, 0.25], ["U", "2b", 0, 0, 0.5], ["Np", "2d", 0, 0.5, 0.75], ["N", "4e", 0, 0, 0.2956], ["N", "4f", 0, 0.5, 0.5366]]}}, "notes_on_the_results": {"notes": ["Through its 4 N, Li1 shares edges with 4 U, and corners with 4 Li (Li–N–Li 161°) and 4 Np. Through its 4 N, Li2 shares edges with 4 Np, and corners with 4 Li (Li–N–Li 148°) and 4 U. Through its 6 N, U shares edges with 4 Li and 4 Np, and corners with 4 Li and 4 U (U–N–U 161°). Through its 6 N, Np shares edges with 4 Li and 4 U, and corners with 4 Li and 4 Np (Np–N–Np 148°).", "No energy above the hull was calculated in this method.", "The band gap is indirect, from the zone-boundary point k = (0.5, 0.5, 0.5) to a point near k = (0.5, 0.24, 0). Both edges of the gap belong to the majority spin. The least direct gap within one spin lies at a point near k = (0.49, 0.31, 0.09). r²SCAN puts the filled 5f levels of neptunium too high and the empty ones too low, so the real gap may be much wider than r²SCAN's. Spin–orbit coupling, which is left out, splits the 5f bands of uranium and neptunium, and may change the band gap markedly. Here k is in the reciprocal axes of the conventional cell.", "The gap can differ in other magnetic orders that lie close in energy.", "The f electrons can settle in several states here, and a plain start needn't reach the lowest. So after a first relaxation and search of the magnetic orders, the DFT code searched for it, on coarse settings and with no symmetry imposed. The r²SCAN structure and order were then found again, starting from that search's orbitals. A lower state may still exist, as in a larger cell. Each search of the orbitals was also tried with a negligible U, of 10⁻⁶ eV, which can change where it ends. The crystal isn't compared with competing phases, since their orbitals weren't searched in that way. The ground state wasn't run with spin–orbit coupling."]}, "run_times": {"relaxation_and_ground_state": ["The learned potential PET-OMat, first guess at the structure, which DFT may not use (8 atoms): 12 s on 4 vCPUs (AMD EPYC).", "r²SCAN single point, 23 runs: from 6 s (8 atoms, 128 k-points, light settings) to 8.0 min (32 atoms, 64 k-points, spin-polarised, light settings) on 4 vCPUs, summing to 38 min.", "r²SCAN single point (16 atoms, 200 k-points, spin-polarised): 53 s on 16 vCPUs (Intel Xeon).", "r²SCAN relaxation, 2 runs (8 atoms, 200 k-points, spin-polarised, 8 steps): 2.2 to 3.3 min each on 4 vCPUs (Intel Xeon).", "r²SCAN search for the lowest filling of the orbitals, 6 runs (spin-polarised, light settings): from 24 s (8 atoms, 32 k-points) to 3.0 min (16 atoms, 3×3×3 k-mesh) on 4 vCPUs (Intel Xeon), summing to 10 min.", "r²SCAN single point with band energies, 3 runs (8 atoms, 392 k-points, spin-polarised): from 52 s (bands at 17 k-points) to 94 s (bands at 131 k-points) on 4 vCPUs (Intel Xeon), summing to 3.4 min.", "Together these used 4.1 vCPU-hours."]}}